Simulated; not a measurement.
{"material": "amorphous Hf₀.₇Tm₀.₃O₁.₈₅ on InGaAs₂", "family": "amorphous insulators on silicon, germanium and other cubic channels", "design": {"channel": "InGaAs2", "host": "Hf", "guest": "Tm", "share": 0.3, "nitrogen": 0}, "what": "band alignment of amorphous Hf₀.₇Tm₀.₃O₁.₈₅ and InGaAs₂(001), as the mean of 10 stacks", "method": "A stack is periodic, with two abrupt interfaces on InGaAs₂(001), and has no native oxide, interlayer, hydrogen or fixed charge. Both of the channel's faces end in Ga and In. The insulator has just enough extra anions to take the electrons of the faces' cut bonds. The channel is an unstrained, ordered cell of eight atoms, and not a random alloy. The insulator was melted and quenched between the faces by the learned potential PET-MAD, with every mass set to 25 u, under restraints that keep the channel whole, its back bonds free of anions, the anions apart and the film unpolarised. Then r²SCAN relaxed it for up to about eight steps at one k-point, with the channel's inner planes held, and lined up the two sides by the potentials at their atoms. The insulator's edges are medians over 6 cells of the glass alone, which PET-MAD quenched and r²SCAN relaxed. They are from PBE0 with 1/ε∞ of exact exchange, in one snapshot of PET-MAD's zero-point and 300 K vibrations. The channel's edges are HSE06's at r²SCAN's lattice, with the valence edge raised as spin–orbit coupling raises r²SCAN's. The code is our DFT code, but for the channel's lattice and spin–orbit shift and the glass's ε∞, which are VASP's. The optical permittivity is from r²SCAN in VASP.", "check_against_measurements": {"summary": "This method failed its check, against internal photoemission from one group on 12 channels and photoemission from seven groups on silicon. Between channels, a change in the insulator's conduction edge over the channel's valence edge was 0.68 eV off (root mean square), where 0.5 was allowed and predicting no change gives 0.70. A change of insulator was 0.69 eV off for electrons, against 0.64, and 0.87 for holes, against 0.92. Without silica, both were about twice as far off as predicting no change. Against internal photoemission, the conduction edges of insulators other than silica lay 0.5 eV too low on silicon, on average, and 0.5 eV too high on germanium. Barriers for holes were 0.7 eV too high on average, and Al₂O₃'s and HfO₂'s on silicon 0.9 to 2.3 eV too high. Nine of the alloy channels weren't compared, SiGe among them. The channel's gap, which the barrier for electrons subtracts, is unchecked, as are the density, the permittivity and the bonds.", "properties": {}}, "known_limit": "Where our DFT code holds a lanthanide's 4f shell in the core, it uses pslibrary's PAW files with an added f projector. That projector was set by agreement with VASP, so a repeat in VASP isn't wholly independent.", "caveats": ["The potential feels no long-range field, and it sets where the ions near the interface end up, and so the interface's dipole. Melting eight pairs again in r²SCAN moved their mean barriers by up to 0.7 eV, and the standard errors leave that out.", "A stack has a gap if r²SCAN gives it over 0.3 eV at its one k-point. The others are averaged in, and the mean is unsound if they are the majority.", "The learned potential treated Tm as Lu. DFT has Tm with its 4f shell in the core, so the edges leave out any 4f levels.", "By our own rule, a cell is partly crystallised if its cations' strongest Bragg peak is over half a perfect crystal's. Glassy ones have 0.15 to 0.4 of it, and some lie between.", "The hybrid's gaps of these glasses can miss those of real films by about 2 eV either way. Silica's is 9.9 eV against a measured 8.9 (Afanas'ev and Stesmans, 2000)."], "against_photoemission": "This very pair wasn't compared. In the check's HfO₂ on InGaAs₂, the insulator's conduction edge over the channel's valence edge is within 0.1 eV of one group's measured value, and the barrier for holes is 0.55 eV above what follows from that group's gap of the insulator. This design may miss by another amount.", "percent_of_stacks_with_a_gap": 100.0, "channel_gap_ev": 0.52, "values": {"electron_barrier_ev": 3.047, "hole_barrier_ev": 2.526, "insulator_gap_ev": 6.093, "density_g_cm3": 9.14, "optical_permittivity": 4.1}, "standard_errors_of_sampling": {"electron_barrier_ev": 0.081, "hole_barrier_ev": 0.06, "insulator_gap_ev": 0.069, "density_g_cm3": 0.08, "optical_permittivity": 0.036}, "standard_deviation_between_stacks_ev": 0.169, "with_the_glass_edges_from": {"r2scan": {"electron_barrier_ev": 2.493, "hole_barrier_ev": 1.626}, "hse06": {"electron_barrier_ev": 2.865, "hole_barrier_ev": 2.323}, "dielectric_dependent_pbe0_at_rest": {"electron_barrier_ev": 3.185, "hole_barrier_ev": 2.684}}, "partly_crystallised_but_counted_with_the_rest": {"stacks": "0 of 10", "cells_of_the_glass": "1 of 6"}, "definitions": "The barrier for holes is the channel's valence edge less the insulator's, and that for electrons is the insulator's conduction edge less the channel's. By our own rule, the glass's valence edge passes over one filled level for every 20 anions, which in oxides usually puts it 0.2 to 0.7 eV under the highest, and with nitrogen can put it further. Its conduction edge passes over up to as many empty levels that are spread over fewer than ten atoms.", "run_times": ["r²SCAN and HSE06 on the channel's crystal in our DFT code (8 atoms): 279 s on 16 vCPUs (AMD EPYC).", "melt, quench and vibrations of the glass with PET-MAD, 6 runs (97 atoms): 1,733 to 1,949 s each on 4 vCPUs (AMD EPYC).", "r²SCAN relaxation of the glass in our DFT code, 6 runs (97 atoms): 218 to 363 s each on 16 vCPUs (Intel Xeon).", "levels of the glass in our DFT code, once with HSE06 and twice with dielectric-dependent PBE0, 6 runs (97 atoms): 447 to 944 s each on 16 vCPUs (AMD EPYC, Intel Xeon).", "melt and quench of the insulator on the channel with PET-MAD, 10 runs (234 atoms): 416 to 1,401 s each on 16 vCPUs (AMD EPYC, Intel Xeon).", "r²SCAN relaxation of the stack in our DFT code, 10 runs (234 atoms): 412 to 1,398 s each on 16 vCPUs (Intel Xeon)."]}